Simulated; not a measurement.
{"material": "NbPtSi on Si(110)", "family": "metallic compounds on silicon and germanium", "design": {"semiconductor": "Si", "face": "(110)", "contact": "NbPtSi"}, "name": "NbPtSi on Si(110)", "semiconductor": "Si", "semiconductor_face": "(110)", "contact": "NbPtSi", "contact_structure": "relaxed from COD 1522281", "contact_space_group": "Pnma", "spin": "none, so any magnetic order is left out", "terminating_element": null, "segregated_element": null, "method": "Periodic cells of alternating semiconductor and contact, each with two interfaces and its own orientation of the contact, which takes the strain. The learned potential PET-MAD chose each cell's endings and arrangement. Our DFT code then relaxed all but the semiconductor's middle in r²SCAN (PAW, 480 eV). A barrier joins r²SCAN's Fermi level to the bulk's HSE06 band edges through the electrostatic potential in that middle, with spin–orbit coupling in the valence edge. It and the interface energy are means of the cell's two interfaces. The interface energy is against the bulk semiconductor and the strained contact, whose strain energy is the learned potential's, at the chemical potentials given, which are in the middle of any range that is left free, and against the pure element for any added atoms. That with no reservoir has each cell at the potentials that favour it least, of those that the two crystals allow. A relaxation has settled once its forces are under 0.12 eV/Å and the next step promises under 0.03 eV, or once they are under 0.35 eV/Å and two steps have gained under 0.03 eV.", "check_against_measurements": {"summary": "This method failed its comparison with measurements on such contacts. Against published barriers of 12 compound contacts on Si and Ge, half of them sputtered nitrides and most with one reading, it was 0.30 eV off (root mean square). The difference between two contacts was 0.36 eV off, which is worse than the 0.26 eV of predicting none, and had the right sign in only 7 of 18 pairs that differ by 0.2 eV or more. Three of the nitrides, including the worst miss, had an amorphous layer at the interface, which the calculation lacks, but it fails without them too. SiGe and interface energies are unchecked. So these values are this method's, and aren't known to be a real contact's.", "properties": {}}, "notes": ["with one cell, the barrier is that of the arrangement found, and another search could give a different one", "every interface is clean and at 0 K; the search lets the outer 3 to 4 Å of each crystal mix, which for a reactive metal can take up most or all of the contact, as that may be only 11 Å thick", "the search is short and can miss the lowest arrangement, and the barriers have no image lowering or band bending", "the k-mesh is shifted to leave out the zone's centre, so states at a band's very edge aren't sampled; a negative barrier means that the Fermi level lies in the band, and its size is rough", "VASP supplied the band edges' small steps from the k-mesh to the true extrema, and the spin–orbit shift"], "electron_barrier_eV": 0.74, "hole_barrier_eV": 0.38, "hse06_band_gap_eV": 1.12, "interface_energy_J_per_m2": 1.11, "interface_energy_with_no_reservoir_J_per_m2": 1.85, "values_are": "means over the cells", "cells_without_a_result": 0, "barrier_standard_error_eV": 0.14, "barrier_standard_error_is": "from the 0.14 eV by which such a contact's cells usually scatter", "chemical_potentials_against_the_elements_eV": {"Si": 0.0, "Nb": -1.29, "Pt": -1.29}, "cells": [{"contact_face": "(100)", "contact_strains_percent": [4.2, -5.0], "area_angstrom2": 83.7, "formula": "Nb24Pt30Si136", "electron_barrier_eV": 0.74, "hole_barrier_eV": 0.38, "interface_energy_J_per_m2": 1.11, "k_mesh": [4, 4, 1], "largest_force_eV_per_angstrom": 0.085, "relaxation_settled": true, "thickest_mixed_layer_angstrom": 0.0, "contact_atoms": 84, "contact_atoms_over_3.6_angstrom_from_the_semiconductors": 60, "structure_from_the_learned_potential": {"lattice_angstrom": [[7.693, 0.0, 0.0], [0.0, 10.879, 0.0], [-0.018, -5.47, 41.342]], "species": ["Pt", "Pt", "Pt", "Nb", "Nb", "Nb", "Nb", "Nb", "Nb", "Pt", "Pt", "Si", "Si", "Si", "Pt", "Si", "Si", "Pt", "Pt", "Pt", "Si", "Si", "Si", "Si", "Si", "Si", "Si", "Si", "Si", "Si", "Si", "Si", "Si", "Si", "Si", "Si", "Si", "Si", "Si", "Si", "Si", "Si", "Si", "Si", "Si", "Si", "Si", "Si", "Si", "Si", "Si", "Si", "Si", "Si", "Si", "Si", "Si", "Si", "Si", "Si", "Si", "Si", "Si", "Si", "Si", "Si", "Si", "Si", "Si", "Si", "Si", "Si", "Si", "Si", "Si", "Si", "Si", "Si", "Si", "Si", "Si", "Si", "Si", "Si", "Si", "Si", "Si", "Si", "Si", "Si", "Si", "Si", "Si", "Si", "Si", "Si", "Si", "Si", "Si", "Si", "Si", "Si", "Si", "Si", "Si", "Si", "Si", "Si", "Si", "Si", "Si", "Si", "Si", "Si", "Si", "Si", "Si", "Si", "Si", "Si", "Si", "Si", "Si", "Si", "Si", "Si", "Si", "Si", "Pt", "Pt", "Pt", "Si", "Si", "Pt", "Si", "Si", "Si", "Pt", "Pt", "Nb", "Nb", "Nb", "Nb", "Nb", "Nb", "Pt", "Pt", "Pt", "Si", "Si", "Si", "Si", "Si", "Si", "Pt", "Pt", "Pt", "Nb", "Nb", "Nb", "Nb", "Nb", "Nb", "Pt", "Pt", "Pt", "Si", "Si", "Si", "Si", "Si", "Si", "Pt", "Pt", "Pt", "Nb", "Nb", "Nb", "Nb", "Nb", "Nb", "Pt", "Pt", "Pt", "Si", "Si", "Si", "Si", "Si", "Si"], "cartesian_positions_angstrom": [[2.122, 1.816, -16.855], [2.175, 9.04, -16.78], [2.201, 5.478, -16.726], [6.76, 1.714, -16.057], [6.796, 9.017, -15.902], [6.768, 5.538, -15.877], [4.15, 10.94, -15.749], [4.093, 3.491, -15.643], [4.273, 7.322, -15.576], [1.264, 0.1, -14.84], [1.138, 3.576, -14.796], [2.565, 9.101, -14.288], [2.666, 5.445, -14.255], [6.288, 3.395, -14.166], [1.073, 7.258, -13.89], [2.643, 1.79, -13.826], [6.286, 7.396, -13.718], [4.894, 9.438, -13.67], [5.208, 1.418, -13.599], [4.947, 5.332, -13.582], [7.01, 10.762, -13.53], [0.005, 5.212, -13.29], [1.718, 8.202, -11.713], [2.138, 2.75, -11.644], [4.035, 4.212, -11.604], [3.76, 9.423, -11.567], [5.747, 2.6, -11.517], [5.8, 8.205, -11.468], [7.609, 9.695, -11.46], [0.066, 3.892, -11.392], [1.869, 6.822, -9.732], [2.017, 1.415, -9.667], [3.816, 5.486, -9.654], [3.86, 10.847, -9.662], [5.768, 6.759, -9.61], [7.692, 5.4, -9.586], [5.777, 1.326, -9.569], [0.062, 0.099, -9.546], [1.919, 8.142, -7.746], [3.84, 4.127, -7.709], [1.951, 2.733, -7.704], [5.797, 8.169, -7.714], [3.847, 9.497, -7.726], [5.744, 2.736, -7.684], [0.029, 9.541, -7.684], [0.003, 4.063, -7.663], [5.779, 6.81, -5.778], [5.761, 1.36, -5.771], [1.927, 6.806, -5.788], [1.936, 1.363, -5.78], [0.005, 0.012, -5.76], [0.005, 5.442, -5.761], [3.845, -0.015, -5.789], [3.851, 5.454, -5.769], [0.0, 9.519, -3.846], [0.0, 4.08, -3.846], [3.846, 9.519, -3.846], [3.846, 4.08, -3.846], [1.923, 2.72, -3.846], [1.923, 8.159, -3.846], [5.77, 2.72, -3.846], [5.77, 8.159, -3.846], [1.923, 1.36, -1.923], [1.923, 6.8, -1.923], [5.77, 1.36, -1.923], [5.77, 6.8, -1.923], [3.846, 5.44, -1.923], [3.846, 0.0, -1.923], [0.0, 5.44, -1.923], [0.0, 0.0, -1.923], [3.846, 4.08, 0.0], [3.846, 9.519, 0.0], [0.0, 4.08, 0.0], [0.0, 9.519, 0.0], [5.77, 8.159, 0.0], [5.77, 2.72, 0.0], [1.923, 8.159, 0.0], [1.923, 2.72, 0.0], [5.77, 6.8, 1.923], [5.77, 1.36, 1.923], [1.923, 6.8, 1.923], [1.923, 1.36, 1.923], [0.0, 0.0, 1.923], [0.0, 5.44, 1.923], [3.846, 0.0, 1.923], [3.846, 5.44, 1.923], [0.0, 9.519, 3.846], [0.0, 4.08, 3.846], [3.846, 9.519, 3.846], [3.846, 4.08, 3.846], [1.923, 2.72, 3.846], [1.923, 8.159, 3.846], [5.77, 2.72, 3.846], [5.77, 8.159, 3.846], [1.907, 1.355, 5.768], [1.925, 6.805, 5.776], [5.775, 1.357, 5.777], [5.766, 6.8, 5.786], [3.844, 5.438, 5.762], [3.844, 0.006, 5.762], [-0.002, 5.449, 5.77], [-0.008, -0.022, 5.791], [3.837, 4.054, 7.66], [3.863, 9.529, 7.682], [1.885, 2.726, 7.682], [7.68, 9.484, 7.724], [1.938, 8.157, 7.714], [5.783, 2.722, 7.702], [7.672, 4.115, 7.703], [5.752, 8.129, 7.746], [3.891, 0.083, 9.545], [1.913, 1.308, 9.56], [3.826, 5.382, 9.586], [1.9, 6.74, 9.605], [-0.004, 10.831, 9.66], [7.642, 5.466, 9.65], [5.846, 1.398, 9.659], [5.697, 6.803, 9.729], [3.89, 3.868, 11.387], [3.739, 9.674, 11.456], [1.931, 8.185, 11.46], [1.881, 2.572, 11.511], [7.584, 9.403, 11.561], [0.168, 4.183, 11.595], [5.962, 2.728, 11.636], [5.543, 8.181, 11.707], [3.83, 5.181, 13.291], [3.138, 10.732, 13.528], [1.072, 5.301, 13.579], [1.336, 1.391, 13.591], [1.023, 9.406, 13.666], [2.417, 7.365, 13.709], [6.463, 1.763, 13.815], [4.896, 7.236, 13.88], [2.415, 3.368, 14.165], [6.488, 5.423, 14.256], [6.387, 9.075, 14.287], [4.976, 3.547, 14.797], [5.09, 0.075, 14.838], [0.408, 7.296, 15.566], [0.228, 3.456, 15.64], [0.285, 0.035, 15.746], [2.898, 5.501, 15.868], [2.926, 8.992, 15.892], [2.883, 1.687, 16.049], [6.029, 5.447, 16.73], [6.003, 9.012, 16.78], [5.952, 1.787, 16.854], [4.458, 7.224, 17.117], [4.466, 10.814, 17.247], [4.464, 3.618, 17.222], [0.652, 9.029, 17.55], [0.625, 1.785, 17.612], [0.66, 5.399, 17.467], [2.17, 7.22, 18.038], [2.169, 10.813, 18.095], [2.183, 3.604, 18.03], [6.646, 7.218, 18.828], [6.657, 10.843, 18.883], [6.659, 3.614, 18.854], [4.257, 9.02, 19.181], [4.228, 1.767, 19.231], [4.269, 5.429, 19.144], [1.024, 9.043, 20.044], [1.027, 1.771, 20.066], [1.04, 5.39, 19.985], [2.569, 7.219, 20.497], [2.6, 10.842, 20.533], [2.583, 3.586, 20.503], [6.428, 9.027, 20.834], [6.413, 1.781, 20.836], [6.441, 5.406, 20.804], [4.87, 7.215, 21.281], [4.886, 10.83, 21.358], [4.868, 3.604, 21.299], [0.379, 7.206, 22.103], [0.422, 10.866, 22.193], [0.407, 3.582, 22.153], [2.806, 9.054, 22.484], [2.794, 1.774, 22.51], [2.804, 5.402, 22.452], [6.029, 9.043, 23.312], [6.011, 1.78, 23.297], [6.01, 5.373, 23.244], [4.47, 7.225, 23.732], [4.503, 10.836, 23.867], [4.494, 3.587, 23.787], [0.62, 9.06, 24.116], [0.612, 1.785, 24.212], [0.62, 5.372, 24.088]]}, "structure_relaxed_in_r2scan": {"lattice_angstrom": [[7.693, 0.0, 0.0], [0.0, 10.879, 0.0], [-0.024, -5.477, 41.369]], "species": ["Pt", "Pt", "Pt", "Nb", "Nb", "Nb", "Nb", "Nb", "Nb", "Pt", "Pt", "Si", "Si", "Si", "Pt", "Si", "Si", "Pt", "Pt", "Pt", "Si", "Si", "Si", "Si", "Si", "Si", "Si", "Si", "Si", "Si", "Si", "Si", "Si", "Si", "Si", "Si", "Si", "Si", "Si", "Si", "Si", "Si", "Si", "Si", "Si", "Si", "Si", "Si", "Si", "Si", "Si", "Si", "Si", "Si", "Si", "Si", "Si", "Si", "Si", "Si", "Si", "Si", "Si", "Si", "Si", "Si", "Si", "Si", "Si", "Si", "Si", "Si", "Si", "Si", "Si", "Si", "Si", "Si", "Si", "Si", "Si", "Si", "Si", "Si", "Si", "Si", "Si", "Si", "Si", "Si", "Si", "Si", "Si", "Si", "Si", "Si", "Si", "Si", "Si", "Si", "Si", "Si", "Si", "Si", "Si", "Si", "Si", "Si", "Si", "Si", "Si", "Si", "Si", "Si", "Si", "Si", "Si", "Si", "Si", "Si", "Si", "Si", "Si", "Si", "Si", "Si", "Si", "Si", "Pt", "Pt", "Pt", "Si", "Si", "Pt", "Si", "Si", "Si", "Pt", "Pt", "Nb", "Nb", "Nb", "Nb", "Nb", "Nb", "Pt", "Pt", "Pt", "Si", "Si", "Si", "Si", "Si", "Si", "Pt", "Pt", "Pt", "Nb", "Nb", "Nb", "Nb", "Nb", "Nb", "Pt", "Pt", "Pt", "Si", "Si", "Si", "Si", "Si", "Si", "Pt", "Pt", "Pt", "Nb", "Nb", "Nb", "Nb", "Nb", "Nb", "Pt", "Pt", "Pt", "Si", "Si", "Si", "Si", "Si", "Si"], "cartesian_positions_angstrom": [[2.159, 1.838, -16.848], [2.186, 9.055, -16.83], [2.186, 5.514, -16.777], [6.752, 1.729, -16.057], [6.783, 8.996, -15.89], [6.708, 5.595, -15.854], [4.215, 10.929, -15.713], [4.124, 3.551, -15.631], [4.3, 7.3, -15.597], [1.253, 0.112, -14.878], [1.159, 3.579, -14.826], [2.55, 9.097, -14.353], [2.668, 5.458, -14.29], [6.319, 3.44, -14.149], [1.095, 7.246, -13.871], [2.618, 1.807, -13.815], [6.31, 7.41, -13.759], [4.864, 9.428, -13.644], [5.195, 1.468, -13.613], [4.914, 5.364, -13.542], [6.995, 10.771, -13.538], [0.063, 5.175, -13.276], [1.704, 8.181, -11.702], [2.126, 2.748, -11.631], [4.033, 4.205, -11.587], [3.749, 9.377, -11.537], [5.722, 2.582, -11.501], [5.808, 8.165, -11.483], [7.607, 9.682, -11.47], [0.041, 3.868, -11.366], [1.854, 6.82, -9.718], [2.023, 1.401, -9.669], [3.795, 5.479, -9.644], [3.864, 10.819, -9.655], [5.752, 6.745, -9.596], [7.683, 5.387, -9.581], [5.776, 1.309, -9.56], [0.065, 0.084, -9.55], [1.912, 8.14, -7.74], [3.831, 4.118, -7.706], [1.949, 2.717, -7.708], [5.796, 8.17, -7.716], [3.843, 9.484, -7.715], [5.738, 2.727, -7.687], [0.03, 9.537, -7.685], [0.001, 4.049, -7.662], [5.779, 6.806, -5.78], [5.757, 1.361, -5.769], [1.924, 6.8, -5.787], [1.931, 1.36, -5.778], [0.001, 0.009, -5.763], [0.005, 5.435, -5.764], [3.844, -0.017, -5.786], [3.851, 5.45, -5.771], [0.0, 9.519, -3.846], [0.0, 4.08, -3.846], [3.846, 9.519, -3.846], [3.846, 4.08, -3.846], [1.923, 2.72, -3.846], [1.923, 8.159, -3.846], [5.77, 2.72, -3.846], [5.77, 8.159, -3.846], [1.923, 1.36, -1.923], [1.923, 6.8, -1.923], [5.77, 1.36, -1.923], [5.77, 6.8, -1.923], [3.846, 5.44, -1.923], [3.846, 0.0, -1.923], [0.0, 5.44, -1.923], [0.0, 0.0, -1.923], [3.846, 4.08, 0.0], [3.846, 9.519, 0.0], [0.0, 4.08, 0.0], [0.0, 9.519, 0.0], [5.77, 8.159, 0.0], [5.77, 2.72, 0.0], [1.923, 8.159, 0.0], [1.923, 2.72, 0.0], [5.77, 6.8, 1.923], [5.77, 1.36, 1.923], [1.923, 6.8, 1.923], [1.923, 1.36, 1.923], [0.0, 0.0, 1.923], [0.0, 5.44, 1.923], [3.846, 0.0, 1.923], [3.846, 5.44, 1.923], [0.0, 9.519, 3.846], [0.0, 4.08, 3.846], [3.846, 9.519, 3.846], [3.846, 4.08, 3.846], [1.923, 2.72, 3.846], [1.923, 8.159, 3.846], [5.77, 2.72, 3.846], [5.77, 8.159, 3.846], [1.905, 1.357, 5.767], [1.927, 6.802, 5.778], [5.772, 1.356, 5.775], [5.764, 6.797, 5.785], [3.846, 5.432, 5.762], [3.841, 0.005, 5.763], [-0.002, 5.447, 5.77], [-0.008, -0.021, 5.786], [3.838, 4.042, 7.658], [3.866, 9.528, 7.682], [1.882, 2.72, 7.686], [7.679, 9.476, 7.712], [1.939, 8.162, 7.714], [5.786, 2.71, 7.704], [7.668, 4.11, 7.702], [5.749, 8.132, 7.739], [3.9, 0.072, 9.547], [1.917, 1.297, 9.554], [3.822, 5.375, 9.579], [1.891, 6.732, 9.592], [0.004, 10.808, 9.651], [7.627, 5.467, 9.642], [5.856, 1.389, 9.661], [5.686, 6.807, 9.715], [3.868, 3.85, 11.36], [3.745, 9.668, 11.464], [1.947, 8.152, 11.477], [1.855, 2.565, 11.496], [7.578, 9.361, 11.529], [0.166, 4.186, 11.581], [5.952, 2.729, 11.624], [5.532, 8.165, 11.7], [3.887, 5.15, 13.272], [3.126, 10.747, 13.534], [1.045, 5.335, 13.539], [1.322, 1.44, 13.604], [0.999, 9.4, 13.637], [2.442, 7.381, 13.748], [6.442, 1.78, 13.804], [4.92, 7.219, 13.865], [2.45, 3.41, 14.141], [6.491, 5.429, 14.282], [6.376, 9.069, 14.344], [4.981, 3.548, 14.818], [5.079, 0.085, 14.869], [0.432, 7.27, 15.589], [0.254, 3.519, 15.622], [0.348, 0.018, 15.705], [2.839, 5.565, 15.846], [2.912, 8.964, 15.884], [2.882, 1.696, 16.048], [6.01, 5.48, 16.769], [6.01, 9.022, 16.821], [5.984, 1.804, 16.841], [4.427, 7.24, 17.13], [4.48, 10.817, 17.266], [4.47, 3.639, 17.214], [0.639, 9.041, 17.565], [0.617, 1.805, 17.618], [0.628, 5.408, 17.508], [2.139, 7.233, 18.087], [2.167, 10.823, 18.078], [2.185, 3.632, 17.998], [6.652, 7.234, 18.888], [6.667, 10.861, 18.922], [6.657, 3.627, 18.88], [4.272, 9.023, 19.206], [4.252, 1.779, 19.22], [4.276, 5.422, 19.171], [1.059, 9.06, 20.046], [1.045, 1.775, 20.069], [1.07, 5.39, 19.996], [2.58, 7.231, 20.523], [2.636, 10.859, 20.514], [2.621, 3.593, 20.474], [6.467, 9.033, 20.886], [6.426, 1.791, 20.837], [6.482, 5.42, 20.847], [4.891, 7.215, 21.291], [4.917, 10.829, 21.364], [4.905, 3.619, 21.316], [0.406, 7.216, 22.141], [0.428, 10.861, 22.19], [0.424, 3.58, 22.154], [2.811, 9.064, 22.482], [2.804, 1.792, 22.473], [2.821, 5.42, 22.439], [6.03, 9.066, 23.361], [5.984, 1.79, 23.275], [6.013, 5.38, 23.283], [4.462, 7.24, 23.743], [4.474, 10.844, 23.852], [4.486, 3.598, 23.796], [0.622, 9.075, 24.146], [0.579, 1.796, 24.23], [0.633, 5.373, 24.094]]}}], "notes_on_the_results": {"notes": ["the search could add or remove atoms at the chemical potentials given, as if from a reservoir, and the interface energy includes what that gained; had the two crystals been their only source, with pure elements left over, the same cells would give 1.85 J/m², or less if those elements reacted in turn"]}, "run_times": ["structure search with the learned potential PET-MAD (190 atoms): 640 s on 16 vCPUs (Intel Xeon).", "r²SCAN relaxation in our DFT code (190 atoms): 301 s on 16 vCPUs (AMD EPYC).", "r²SCAN single point in our DFT code (190 atoms): 1,930 s on 16 vCPUs (Intel Xeon)."]}